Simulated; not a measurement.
{"formula": "KBaSbO4", "space_group": "I4mm", "property": "refractive index and optical absorption", "method": {"name": "r²SCAN by independent particles, moved to HSE06's gap, without excitons, local fields, phonons or spin–orbit coupling", "program": "dft", "known_error": "In our tests on 54 crystals with direct gaps over 1.2 eV, it missed the refractive index measured below the gap by 3% on average, while Abbe numbers were about a quarter too high, and absorption near the edge was often only half the measured."}, "notes": ["If p, d or f levels of Sb form a band edge, spin–orbit coupling mixes them, which can shrink the spread between polarisations.", "The onsets share the error of HSE06's gap. In our tests on 31 oxides and halides of Zn, Cd, Ga, In, Ge, Sn or Sb, HSE06's gap was nearly always narrower than the measured one, by 0.55 eV on average.", "The remaining notes are on the crystal's structure and ground state.", "The gap in r²SCAN is typically 20 to 30% too narrow, by our tests."], "values": {"refractive_index_at_long_wavelengths": 1.86, "electronic_permittivity": 3.47, "refractive_index_at_589_nm": 1.9, "refractive_index_at_589_nm_by_polarisation": {"across c": 1.88, "along c": 1.92}, "birefringence_at_long_wavelengths": 0.039, "birefringence_at_589_nm": 0.043, "abbe_number": 35, "onset_of_direct_absorption_at_1_per_μm_eV": 4.37, "onset_above_band_gap_eV": 0.55, "onset_of_direct_absorption_at_10_per_μm_eV": 4.85, "direct_absorption_at_589_nm_per_μm": 0, "efficiency_of_an_ideal_solar_cell_0.5_μm_thick_by_direct_absorption_percent": 0.0}, "structure": {"cell": {"a": 4.058, "c": 13.243}, "sites": [["K", "2a", 0, 0, 0], ["Ba", "2a", 0, 0, 0.3024], ["Sb", "2a", 0, 0, 0.6442], ["O", "2a", 0, 0, 0.4995], ["O", "2a", 0, 0, 0.7931], ["O", "4b", 0, 0.5, 0.1535]], "relaxed_in": "r²SCAN", "starting_structure": "a guess, made by putting other elements into another crystal's structure, and relaxing or resizing it with learned potentials"}, "ground_state": {"method": "r²SCAN", "program": "dft", "energy_above_hull_meV_per_atom": 0, "magnetic_order": "none"}, "notes_on_the_results": {"notes": ["Every transition is moved up by 1.02 eV, which makes the least direct gap 4.35 eV, as in HSE06. The band gap in HSE06 is 3.82 eV, and without phonons nothing is absorbed between the two.", "The transition across r²SCAN's least direct gap, at Γ, is allowed: its Kane energy 2|p|²/m is 1.44 eV, as a mean over polarisations (2.2 across c and 0.00 along c). That is summed over the 2 transitions within about 0.03 eV of the lowest.", "Some polarisation reaches 1 per μm at 4.36 eV, and at 4.47 eV all of them do, a spread of 0.11 eV. By axis, it is first reached at 4.36 eV across c and 4.47 eV along c.", "Up to 11 eV, the mean ε₂, smoothed by 0.1 eV, has peaks of 3.5 at 8.0 eV and 5.2 at 10.1 eV."]}, "run_times": {"this_property": ["HSE06 single point with band energies (7 atoms, 147 k-points, bands at 5 k-points): 20 s on 16 vCPUs (AMD EPYC).", "r²SCAN single point with independent-particle optics (7 atoms, 147 k-points, 58 bands, k·p interpolation between the k-points): 18 s on 4 vCPUs (AMD EPYC).", "r²SCAN single point with independent-particle optics (7 atoms, 147 k-points, 1 k-point for the optics, 18 empty bands): 9 s on 4 vCPUs (Intel Xeon).", "Together these used 7.1 vCPU-minutes."]}}